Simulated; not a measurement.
{"formula": "LiSrTa2O6(OH)", "space_group": "Ama2", "property": "Seebeck coefficient against doping and temperature", "of": {"carriers": "electrons"}, "method": {"name": "Boltzmann equation at a constant relaxation time, on HSE06's bands with spin–orbit coupling, as our own script fitted them to its levels and r²SCAN's", "program": "The DFT code and BoltzTraP2 26.3.1", "known_error": "In our only tests with gaps over 1 eV in r²SCAN, on three oxides and TiCoSb, whose gaps reach 2.2 eV, it fell short of all 14 measured coefficients, typically by a third. Our checks add no k-points between the lines that a note describes, so a value can occasionally be off by several times what they show, above all where many bands cross near an edge, as in a supercell."}, "notes": ["Each mass is that of one parabolic band with as many electrons and the same conductivity or Seebeck coefficient.", "While one sign of carrier conducts, the coefficient depends on how the relaxation time changes with energy, and not on its length. The second set of values has scattering in proportion to the density of states, which in doped crystals missed measurements by more, nearly always falling short, and sometimes had the wrong sign.", "The highest power factor is sought among the dopings of 10¹⁷ to 10²¹ per cm³ that give the coefficient the carriers' own sign, and leave the Fermi level within 0.5 eV of the gap.", "Doping only moves the Fermi level in the static crystal's bands, which is crude at 10²¹ per cm³. Phonon drag and polarons are left out, and whether the crystal can be so doped or so heated isn't calculated.", "The remaining notes are on the crystal's structure and ground state.", "The gap in r²SCAN is typically 20 to 30% too narrow, by our tests."], "caution": "Some of these results are doubtful; see the notes after them.", "structure": {"cell": {"a": 5.562, "b": 5.531, "c": 18.736}, "sites": [["Li", "4a", 0, 0, 0], ["Sr", "4b", 0.25, 0.2483, 0.2437], ["Ta", "4b", 0.25, 0.2489, 0.6316], ["Ta", "4b", 0.25, 0.2478, 0.8587], ["O", "4a", 0, 0, 0.1239], ["O", "4a", 0, 0, 0.346], ["O", "4a", 0, 0, 0.6433], ["O", "4a", 0, 0, 0.8323], ["O", "4b", 0.25, 0.2054, 0.9539], ["O", "4b", 0.25, 0.2311, 0.5242], ["O", "4b", 0.25, 0.2863, 0.7351], ["H", "4b", 0.25, 0.0777, 0.4992]], "relaxed_in": "r²SCAN", "starting_structure": "a calculated one from the Materials Cloud three-dimensional crystals database, as copied in the data set Massive Atomic Diversity"}, "values": {"net_doping_per_cm3": [1e+18, 1e+19, 1e+20, 1e+21], "seebeck_coefficient_microvolt_per_K": {"300 K": [-477, -278, -89, null], "600 K": [-537, -339, -143, null], "900 K": [-576, -378, -183, null]}, "seebeck_coefficient_with_scattering_by_density_of_states_microvolt_per_K": {"300 K": [-475, -277, -86, null], "600 K": [-531, -333, -135, null], "900 K": [-561, -362, -163, null]}, "seebeck_coefficient_by_axis_microvolt_per_K": {"a": {"300 K": [-477, -278, -89, null], "600 K": [-537, -338, -143, null], "900 K": [-576, -377, -182, null]}, "b": {"300 K": [-477, -278, -89, null], "600 K": [-537, -339, -143, null], "900 K": [-576, -378, -183, null]}, "c": {"300 K": [null, null, null, null], "600 K": [null, null, null, null], "900 K": [null, null, null, null]}}, "conductivity_over_relaxation_time_1e18_per_ohm_m_s": {"300 K": [0.062, 0.62, 6.1, null], "600 K": [0.061, 0.61, 6.0, null], "900 K": [0.059, 0.59, 5.8, null]}, "conductivity_over_relaxation_time_by_axis_1e18_per_ohm_m_s": {"a": {"300 K": [0.097, 0.97, 9.5, null], "600 K": [0.095, 0.94, 9.3, null], "900 K": [0.092, 0.92, 9.1, null]}, "b": {"300 K": [0.089, 0.89, 8.8, null], "600 K": [0.088, 0.87, 8.6, null], "900 K": [0.085, 0.85, 8.4, null]}, "c": {"300 K": [null, null, null, null], "600 K": [null, null, null, null], "900 K": [null, null, null, null]}}, "fermi_level_above_the_conduction_band_bottom_eV": {"300 K": [-0.09, -0.03, 0.07, null], "600 K": [-0.22, -0.1, 0.06, null], "900 K": [-0.36, -0.18, 0.03, null]}, "conductivity_mass_in_electron_masses": {"300 K": [0.45, 0.46, 0.46, null], "600 K": [0.46, 0.47, 0.47, null], "900 K": [0.48, 0.48, 0.48, null]}, "seebeck_mass_in_electron_masses": {"300 K": [0.88, 0.86, 0.68, null], "600 K": [0.7, 0.69, 0.62, null], "900 K": [0.63, 0.63, 0.59, null]}, "highest_power_factor_over_relaxation_time_1e10_W_per_m_K2_s": {"300 K": 6.4, "600 K": 12, "900 K": 20}, "doping_at_that_power_factor_per_cm3": {"300 K": 4e+19, "600 K": 7e+19, "900 K": 1e+20}, "seebeck_coefficient_at_that_power_factor_microvolt_per_K": {"300 K": -167, "600 K": -168, "900 K": -161}, "gap_of_these_bands_eV": 3.87}, "ground_state": {"method": "r²SCAN", "program": "dft", "energy_above_hull_meV_per_atom": 19, "magnetic_order": "none"}, "notes_on_the_results": {"notes": ["The bands are r²SCAN's, corrected by a fit to HSE06's own levels at 36 k-points. Near the edges the fit misses a point that is left out of it by about 3 meV, on average.", "The bands have a gap of 3.87 eV, against a gap of 2.91 eV in r²SCAN with spin–orbit coupling.", "Within 0.3 eV of their bottom, the conduction bands have minima at Γ (one valley).", "The sums count the calculated bands' states within 1.2 eV of the band edges, with BoltzTraP2's limit on the Fermi function's argument (fd._FD_XMAX) set to 60. For the second set, our script finds the mean squared velocity at each energy in bins of 0.005 meV, on up to eight randomly shifted k-meshes.", "BoltzTraP2 interpolated the bands from 260 k-points that symmetry leaves distinct, and misses further points near the edges by about 1 meV. The crystal's lattice planes lie up to 9.4 Å apart, so each k-point near a band edge was put on a line of 12 across the zone, at right angles to those planes. As a check, the sums were repeated with lines of half as many, and with a Fourier series that is smoother from one line to the next, each time with other random shifts. That changes the given tables of Seebeck coefficients and conductivities by 5% or less, with a coefficient's size taken as at least 86 μV/K and at most 500. Any that it changes by over 5%, or doesn't give, is null, as is an axis's coefficient wherever its conductivity is. So is any mass or power factor that rests on one, or itself changes by over 10%, or whose best doping isn't settled. The values along an axis are null wherever it conducts under 2% as well as the best, since the fit's errors of a few meV can exceed the bands' own dispersion along it.", "A Seebeck coefficient is also null where the Fermi level would lie over 0.5 eV beyond the gap, which wasn't calculated.", "The values without an axis are for grains of all orientations side by side. It can conduct under 5% as well along c as it does at best, so the coefficient there is of little use."]}, "run_times": {"this_property": ["r²SCAN+SOC single point with band energies, 4 runs (24 atoms, 36 k-points): from 27 s (bands at 6 k-points) to 65 s (bands at 67 k-points) on 16 vCPUs (AMD EPYC), summing to 3.1 min.", "Gaussian-process model of a hybrid's correction to the bands, 3 runs: 1 to 2 s each on 4 vCPUs (Intel Xeon), summing to 5 s.", "HSE06+SOC single point with band energies, 3 runs (24 atoms, 15 k-points, light settings): from 90 s (bands at 9 k-points) to 1.9 min (bands at 12 k-points) on 32 vCPUs (AMD EPYC), summing to 5.0 min.", "r²SCAN+SOC single point with band energies, 2 runs (24 atoms, 36 k-points): 2.3 min (bands at 62 k-points) and 3.0 min (bands at 61 k-points) on 16 vCPUs (Intel Xeon).", "BoltzTraP2, band interpolation and Boltzmann transport, 3 runs (24 atoms, 34 bands): from 52 s (260 irreducible k-points) to 57 s (177 irreducible k-points) on 4 vCPUs (AMD EPYC), summing to 2.7 min.", "BoltzTraP2, band interpolation and search for valleys (24 atoms, 34 bands, 143 irreducible k-points): 5 s on 4 vCPUs (AMD EPYC).", "Together these used 5.1 vCPU-hours."]}}